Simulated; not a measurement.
{"series": "Wet etching by HF, with 3 further water molecules: AlCl₂(H₂O) bound to an element of group V", "what_changes": "the group that leaves", "about": "These values are gathered from the members' own records, and the series may have further members that aren't given here. A pair of members is compared in the methods that have both. The methods disagree on it if two put it in opposite orders, each by more than any stated margin, and it's otherwise too close to tell if one is within that margin. Signs are counted likewise. A percentage is null where the mean size is within the margin. Agreement between methods doesn't show that they're right.", "quantities": [{"quantity": "the free-energy barrier at 25 °C, in kJ/mol, as the largest rise from the separate reactants, their complex or an intermediate", "methods_and_checks": ["Each cluster is a free molecule, whose name gives the bond that breaks after a dash, or as atoms 1 and 2 of its SMILES, and one step's rate isn't a film's etch rate. The functionals' values are def2-TZVPD single points by PySCF 2.15.1, in SMD water unless another continuum is named, on B3LYP-D4's structures, which a learned potential proposed, and with B3LYP-D4's vibrations. Any CCSD(T) is Psi4 1.11's DLPNO, with MP2's correction to the basis limit and ωB97M-V's solvation. The separate reactants are the cluster alone, and the etchant with its waters, each at 1 mol/L but for water, which is pure. Every method's barrier is along the path whose top is the lowest found by ωB97M-V, though it may start from a minimum beside that path, and every method's highest free energy is on that same path, which needn't be the lowest by the other methods. These calculations missed their check against measurements. ωB97M-V's barriers are 13 kJ/mol (17%) off on average for molecules in water, and order 49 of 53 clearly different pairs rightly, but its differences are about as far off as the measured ones are large. Against films' etch rates it's 27 kJ/mol (30%) off for Si, Ge and their compounds, and 44 (54%) too low for metals' oxides. It orders only 24 of 35 clear pairs of films rightly, and wrongly makes nitride faster than silica in dilute HF, and Ge slower than Si in H₂O₂.", "A metal starts with at most four neighbours here, fewer than it has in many solids, and so may react far more easily than its film. Its levels include its uptake of water, which is taken to be fast, so they aren't like for like with a nonmetal's. It can take up only the case's own few waters, which it shares with any second metal, so it may still have too few."], "members": [{"member": "AlCl₂(H₂O)–NH₂", "note": "Binding first. The cluster's form has NH₃(Al) and OH(Al) in place of the named form's NH₂(Al) and OH₂(Al), since none was found that is clearly lower by ωB97M-V.", "ωB97M-V": 57.4, "PBE0-D3(BJ)": 54.7, "r²SCAN-D4": 57.6, "LC-ωPBE-D3(BJ)": 57.6, "CCSD(T)": 57.6, "ωB97M-V in C-PCM": 61.4}, {"member": "AlCl₂(H₂O)–PH₂", "note": "Binding first.", "ωB97M-V": 58.0, "PBE0-D3(BJ)": 55.3, "r²SCAN-D4": 57.1, "LC-ωPBE-D3(BJ)": 57.7, "CCSD(T)": 56.6, "ωB97M-V in C-PCM": 59.8}, {"member": "AlCl₂(H₂O)–AsH₂", "note": "Direct.", "ωB97M-V": 67.2, "PBE0-D3(BJ)": 58.8, "r²SCAN-D4": 66.5, "LC-ωPBE-D3(BJ)": 64.5, "ωB97M-V in C-PCM": 75.9}, {"member": "AlCl₂(H₂O)–SbH₂", "note": "Binding first.", "ωB97M-V": 39.6, "PBE0-D3(BJ)": 53.7, "r²SCAN-D4": 38.5, "LC-ωPBE-D3(BJ)": 40.6, "ωB97M-V in C-PCM": 32.2}], "agreement": {"margin": 4.0, "all methods": {"on_each_member's_sign": {"agree": 4, "disagree": 0}, "on_each_pair's_order": {"agree": 2, "disagree": 0, "too_close_to_tell": 4}}, "PBE0-D3(BJ) against ωB97M-V": {"on_each_member's_sign": {"agree": 4, "disagree": 0}, "on_each_pair's_order": {"agree": 2, "disagree": 0, "too_close_to_tell": 4}, "mean_difference": 0.075, "mean_absolute_difference_as_percent_of_the_mean_size": 12.6, "mean_absolute_difference_in_changes_between_members_as_percent_of_their_mean_size": 80.9}, "r²SCAN-D4 against ωB97M-V": {"on_each_member's_sign": {"agree": 4, "disagree": 0}, "on_each_pair's_order": {"agree": 5, "disagree": 0, "too_close_to_tell": 1}, "mean_difference": -0.625, "mean_absolute_difference_as_percent_of_the_mean_size": 1.3, "mean_absolute_difference_in_changes_between_members_as_percent_of_their_mean_size": 4.9}, "LC-ωPBE-D3(BJ) against ωB97M-V": {"on_each_member's_sign": {"agree": 4, "disagree": 0}, "on_each_pair's_order": {"agree": 5, "disagree": 0, "too_close_to_tell": 1}, "mean_difference": -0.45, "mean_absolute_difference_as_percent_of_the_mean_size": 1.9, "mean_absolute_difference_in_changes_between_members_as_percent_of_their_mean_size": 13.9}, "ωB97M-V in C-PCM against ωB97M-V": {"on_each_member's_sign": {"agree": 4, "disagree": 0}, "on_each_pair's_order": {"agree": 5, "disagree": 0, "too_close_to_tell": 1}, "mean_difference": 1.78, "mean_absolute_difference_as_percent_of_the_mean_size": 9.9, "mean_absolute_difference_in_changes_between_members_as_percent_of_their_mean_size": 60.6}, "CCSD(T) against ωB97M-V": {"on_each_member's_sign": {"agree": 2, "disagree": 0}, "on_each_pair's_order": {"agree": 0, "disagree": 0, "too_close_to_tell": 1}, "mean_difference": -0.6, "mean_absolute_difference_as_percent_of_the_mean_size": 1.4, "mean_absolute_difference_in_changes_between_members_as_percent_of_their_mean_size": null}}}, {"quantity": "the path's highest free energy above the separate reactants at 25 °C, in kJ/mol", "methods_and_checks": ["Each cluster is a free molecule, whose name gives the bond that breaks after a dash, or as atoms 1 and 2 of its SMILES, and one step's rate isn't a film's etch rate. The functionals' values are def2-TZVPD single points by PySCF 2.15.1, in SMD water unless another continuum is named, on B3LYP-D4's structures, which a learned potential proposed, and with B3LYP-D4's vibrations. Any CCSD(T) is Psi4 1.11's DLPNO, with MP2's correction to the basis limit and ωB97M-V's solvation. The separate reactants are the cluster alone, and the etchant with its waters, each at 1 mol/L but for water, which is pure. Every method's barrier is along the path whose top is the lowest found by ωB97M-V, though it may start from a minimum beside that path, and every method's highest free energy is on that same path, which needn't be the lowest by the other methods. These calculations missed their check against measurements. ωB97M-V's barriers are 13 kJ/mol (17%) off on average for molecules in water, and order 49 of 53 clearly different pairs rightly, but its differences are about as far off as the measured ones are large. Against films' etch rates it's 27 kJ/mol (30%) off for Si, Ge and their compounds, and 44 (54%) too low for metals' oxides. It orders only 24 of 35 clear pairs of films rightly, and wrongly makes nitride faster than silica in dilute HF, and Ge slower than Si in H₂O₂.", "A metal starts with at most four neighbours here, fewer than it has in many solids, and so may react far more easily than its film. Its levels include its uptake of water, which is taken to be fast, so they aren't like for like with a nonmetal's. It can take up only the case's own few waters, which it shares with any second metal, so it may still have too few."], "members": [{"member": "AlCl₂(H₂O)–NH₂", "ωB97M-V": 36.1, "PBE0-D3(BJ)": 39.5, "r²SCAN-D4": 30.9, "LC-ωPBE-D3(BJ)": 37.4, "CCSD(T)": 45.6, "ωB97M-V in C-PCM": 34.2}, {"member": "AlCl₂(H₂O)–PH₂", "ωB97M-V": 6.9, "PBE0-D3(BJ)": 9.0, "r²SCAN-D4": -1.9, "LC-ωPBE-D3(BJ)": 0.7, "CCSD(T)": 18.0, "ωB97M-V in C-PCM": 0.4}, {"member": "AlCl₂(H₂O)–AsH₂", "ωB97M-V": 17.8, "PBE0-D3(BJ)": 21.2, "r²SCAN-D4": 10.3, "LC-ωPBE-D3(BJ)": 11.2, "ωB97M-V in C-PCM": 10.9}, {"member": "AlCl₂(H₂O)–SbH₂", "ωB97M-V": 22.5, "PBE0-D3(BJ)": 22.3, "r²SCAN-D4": 18.0, "LC-ωPBE-D3(BJ)": 22.3, "ωB97M-V in C-PCM": 17.3}], "agreement": {"margin": 4.0, "all methods": {"on_each_member's_sign": {"agree": 3, "disagree": 0, "too_close_to_tell": 1}, "on_each_pair's_order": {"agree": 5, "disagree": 0, "too_close_to_tell": 1}}, "PBE0-D3(BJ) against ωB97M-V": {"on_each_member's_sign": {"agree": 4, "disagree": 0}, "on_each_pair's_order": {"agree": 5, "disagree": 0, "too_close_to_tell": 1}, "mean_difference": 2.17, "mean_absolute_difference_as_percent_of_the_mean_size": 10.9, "mean_absolute_difference_in_changes_between_members_as_percent_of_their_mean_size": 13.1}, "r²SCAN-D4 against ωB97M-V": {"on_each_member's_sign": {"agree": 3, "disagree": 0, "too_close_to_tell": 1}, "on_each_pair's_order": {"agree": 6, "disagree": 0}, "mean_difference": -6.5, "mean_absolute_difference_as_percent_of_the_mean_size": 31.2, "mean_absolute_difference_in_changes_between_members_as_percent_of_their_mean_size": 16.5}, "LC-ωPBE-D3(BJ) against ωB97M-V": {"on_each_member's_sign": {"agree": 3, "disagree": 0, "too_close_to_tell": 1}, "on_each_pair's_order": {"agree": 6, "disagree": 0}, "mean_difference": -2.93, "mean_absolute_difference_as_percent_of_the_mean_size": 17.2, "mean_absolute_difference_in_changes_between_members_as_percent_of_their_mean_size": 32.2}, "ωB97M-V in C-PCM against ωB97M-V": {"on_each_member's_sign": {"agree": 3, "disagree": 0, "too_close_to_tell": 1}, "on_each_pair's_order": {"agree": 6, "disagree": 0}, "mean_difference": -5.12, "mean_absolute_difference_as_percent_of_the_mean_size": 24.6, "mean_absolute_difference_in_changes_between_members_as_percent_of_their_mean_size": 17.7}, "CCSD(T) against ωB97M-V": {"on_each_member's_sign": {"agree": 2, "disagree": 0}, "on_each_pair's_order": {"agree": 1, "disagree": 0}, "mean_difference": 10.3, "mean_absolute_difference_as_percent_of_the_mean_size": 47.9, "mean_absolute_difference_in_changes_between_members_as_percent_of_their_mean_size": 5.5}}}, {"quantity": "the free energy of the whole reaction with the neutral reagent, between separate molecules with no explicit water at 25 °C, in kJ/mol", "methods_and_checks": ["Each cluster is a free molecule, whose name gives the bond that breaks after a dash, or as atoms 1 and 2 of its SMILES, and one step's rate isn't a film's etch rate. The functionals' values are def2-TZVPD single points by PySCF 2.15.1, in SMD water unless another continuum is named, on B3LYP-D4's structures, which a learned potential proposed, and with B3LYP-D4's vibrations. Any CCSD(T) is Psi4 1.11's DLPNO, with MP2's correction to the basis limit and ωB97M-V's solvation. The separate reactants are the cluster alone, and the etchant with its waters, each at 1 mol/L but for water, which is pure.", "Against eight measured equilibria, ωB97M-V's net reactions are 28 kJ/mol (109%) too favourable for the four in which HF replaces a borate's OH, and 6 (47%) off on average for the rest.", "Against the NBS tables (Wagman et al., J. Phys. Chem. Ref. Data 11, Suppl. 2, 1982), ωB97M-V in SMD hydrates a lone HF 14 kJ/mol (43%) too weakly, and a water 4 kJ/mol (16%) too strongly, which by itself makes the side with HF too high."], "members": [{"member": "AlCl₂(H₂O)–NH₂", "note": "The form of [NH2][Al](<-[OH2])([Cl])[Cl] that is used has NH₃(Al) and OH(Al) in place of the named form's NH₂(Al) and OH₂(Al), since none was found that is clearly lower by ωB97M-V.", "ωB97M-V": -18.2, "PBE0-D3(BJ)": -12.4, "r²SCAN-D4": -18.9, "LC-ωPBE-D3(BJ)": -12.4, "CCSD(T)": -19.5, "ωB97M-V in C-PCM": -10.8}, {"member": "AlCl₂(H₂O)–PH₂", "ωB97M-V": -141.5, "PBE0-D3(BJ)": -125.9, "r²SCAN-D4": -142.6, "LC-ωPBE-D3(BJ)": -132.8, "CCSD(T)": -141.5, "ωB97M-V in C-PCM": -141.1}, {"member": "AlCl₂(H₂O)–AsH₂", "ωB97M-V": -132.5, "PBE0-D3(BJ)": -118.0, "r²SCAN-D4": -135.6, "LC-ωPBE-D3(BJ)": -125.2, "CCSD(T)": -132.5, "ωB97M-V in C-PCM": -131.0}, {"member": "AlCl₂(H₂O)–SbH₂", "ωB97M-V": -135.4, "PBE0-D3(BJ)": -118.6, "r²SCAN-D4": -139.3, "LC-ωPBE-D3(BJ)": -127.0, "CCSD(T)": -133.8, "ωB97M-V in C-PCM": -132.8}], "agreement": {"margin": 4.0, "all methods": {"on_each_member's_sign": {"agree": 4, "disagree": 0}, "on_each_pair's_order": {"agree": 4, "disagree": 0, "too_close_to_tell": 2}}, "PBE0-D3(BJ) against ωB97M-V": {"on_each_member's_sign": {"agree": 4, "disagree": 0}, "on_each_pair's_order": {"agree": 5, "disagree": 0, "too_close_to_tell": 1}, "mean_difference": 13.2, "mean_absolute_difference_as_percent_of_the_mean_size": 12.3, "mean_absolute_difference_in_changes_between_members_as_percent_of_their_mean_size": 9.1}, "r²SCAN-D4 against ωB97M-V": {"on_each_member's_sign": {"agree": 4, "disagree": 0}, "on_each_pair's_order": {"agree": 4, "disagree": 0, "too_close_to_tell": 2}, "mean_difference": -2.2, "mean_absolute_difference_as_percent_of_the_mean_size": 2.1, "mean_absolute_difference_in_changes_between_members_as_percent_of_their_mean_size": 3.1}, "LC-ωPBE-D3(BJ) against ωB97M-V": {"on_each_member's_sign": {"agree": 4, "disagree": 0}, "on_each_pair's_order": {"agree": 5, "disagree": 0, "too_close_to_tell": 1}, "mean_difference": 7.55, "mean_absolute_difference_as_percent_of_the_mean_size": 7.1, "mean_absolute_difference_in_changes_between_members_as_percent_of_their_mean_size": 2.6}, "CCSD(T) against ωB97M-V": {"on_each_member's_sign": {"agree": 4, "disagree": 0}, "on_each_pair's_order": {"agree": 5, "disagree": 0, "too_close_to_tell": 1}, "mean_difference": 0.075, "mean_absolute_difference_as_percent_of_the_mean_size": 0.7, "mean_absolute_difference_in_changes_between_members_as_percent_of_their_mean_size": 2.3}, "ωB97M-V in C-PCM against ωB97M-V": {"on_each_member's_sign": {"agree": 4, "disagree": 0}, "on_each_pair's_order": {"agree": 5, "disagree": 0, "too_close_to_tell": 1}, "mean_difference": 2.97, "mean_absolute_difference_as_percent_of_the_mean_size": 2.8, "mean_absolute_difference_in_changes_between_members_as_percent_of_their_mean_size": 5.9}}}]}